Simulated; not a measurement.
{"formula": "RbPO3", "space_group": "Cmcm", "property": "orbital make-up of the electronic states", "method": {"name": "r²SCAN, with Löwdin's projections of the states", "program": "our DFT code", "known_error": "In our tests on 61 crystals, our DFT code and VASP agreed within 0.05 eV on a centre and 1 point on a share nine times in ten, but another choice of orbitals often changes a share by 10 to 60% of itself, and typically moves a centre by 0.1 eV, or by 0.3 for an early metal's d and 0.7 for a metal's p."}, "notes": ["Our DFT code projects the states on free atoms' orbitals, made orthogonal by Löwdin's method, and our own script averages over energy, so counts and shares are approximate.", "A shell's centre is the mean energy of the middle 80% of its filled states, over all its element's atoms, and its marks are the means around their 10% and 90% points. Its count includes its share of the bonds, so a formally empty shell has one too.", "Energies are from the valence-band top, and states are counted down to −12 eV, or −17 for Rb 4p. A shell may have gaps between its marks, so its centre is a mean and needn't be a level. Weight in a distant band can pull a mark far out, and the centre too.", "The shares of the highest filled and the lowest empty state are means over any states that are degenerate with them. Those within 0.3 eV can differ, since a flatter band nearby can outweigh that state.", "These states are calculated without spin–orbit coupling, which would split Rb 4p.", "The remaining notes are on the crystal's structure and ground state.", "The gap in r²SCAN is typically 20 to 30% too narrow, by our tests."], "caution": "Some of these results are doubtful; see the notes after them.", "values": {"filled_shells": {"Rb 4p": {"electrons_per_atom": 6.0, "centre_eV": -8.38, "lower_mark_eV": -8.5, "upper_mark_eV": -8.3}, "P 3p": {"electrons_per_atom": 1.1, "centre_eV": -5.5, "lower_mark_eV": -10.6, "upper_mark_eV": -1.9}, "O 2p": {"electrons_per_atom": 5.0, "centre_eV": -2.61, "lower_mark_eV": -6.9, "upper_mark_eV": -0.4}}, "shares_within_0.3_eV_of_the_valence_band_top_percent": {"O 2p": 98, "the rest": 2}, "shares_within_0.3_eV_of_the_conduction_band_bottom_percent": {"O 2p": 2, "the rest": 98}, "shares_of_the_highest_filled_state_percent": {"O 2p": 99, "the rest": 1}, "shares_of_the_lowest_empty_state_percent": {"the rest": 100}}, "structure": {"cell": {"a": 5.969, "b": 12.996, "c": 4.83}, "sites": [["Rb", "4c", 0, 0.3459, 0.25], ["P", "4c", 0, 0.0792, 0.25], ["O", "4a", 0, 0, 0], ["O", "8g", 0.215, 0.1372, 0.25]], "relaxed_in": "r²SCAN", "starting_structure": "a calculated one from the Materials Project"}, "ground_state": {"method": "r²SCAN", "program": "our DFT code", "energy_above_hull_meV_per_atom": 67, "magnetic_order": "none"}, "notes_on_the_results": {"notes": ["What a shell has below the lowest energy that is counted, as in the 2s bands of N, O and F, is left out, so its count can be short. That limit may run through a band here, so the marks and centres of P 3p may depend on it.", "The highest energy at which Rb 4p holds most of the states is −8.14 eV, and the next band begins 2.45 eV above that.", "The rest of the states lies in shells that aren't named, such as most elements' outer s, or in no orbital, as between the atoms. At the conduction-band bottom it is so large that the named shells are a poor description. Most metals' empty p shells aren't projected on, so their neighbours' counts and shares take in part of that weight.", "The remaining notes are on the crystal's structure and ground state.", "The crystal lies 67 meV per atom above another structure of this formula, a measured one (COD 2310557) in space group P2_1/c."]}, "run_times": {"this_property": ["Our DFT code, r²SCAN single point with density of states (10 atoms, 5×5×5 k-mesh, 1,200-point k-mesh for the density of states): 12 s on 16 vCPUs (AMD EPYC)."]}}